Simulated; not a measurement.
{"formula": "YWN3", "space_group": "P2_1/m", "property": "point defect", "of": {"defect": "N on W's site"}, "method": {"name": "r²SCAN supercell at one k-point, searched from several starting structures in PBEsol, corrected for its size, and set against HSE06's band edges", "program": "VASP 6.6.1, with our DFT code for the band edges and the permittivity, and pydefect 0.10.1 for the correction"}, "notes": ["Charges from +3 to −1 were calculated, in a supercell of 80 atoms whose images lie 10.9 Å apart. There, at one mean-value k-point, away from Γ, VASP relaxed 16 defect structures with PBEsol, and then, with r²SCAN, the best at each charge that the defect held. A relaxation stops, often at its first step in the second functional, once it is predicted to gain under 4 meV more in the first or 8 meV in the second, and that gain is counted. One that runs out of steps may have up to 50 meV left. The size correction (after Kumagai and Oba) uses a static permittivity of 13 to 24 by axis.", "This N has no valence electron left to give once the defect's charge is −1, so at +3 the further holes are on the host's atoms. Only the nearest neighbours are listed, so longer bonds may be left out.", "The remaining notes are on the crystal's structure and ground state.", "The gap in r²SCAN is typically 20 to 30% too narrow, by our tests."], "caution": "Some of these results are doubtful; see the notes after them.", "values": {"host_band_gap_eV": 2.39, "stable_charges": null, "transition_levels": [{"charges": "+3/-1", "above_valence_band_eV": 0.98, "below_conduction_band_eV": 1.4}], "formation_energy_with_fermi_level_at_valence_band_top_eV": {"+3": 5.54, "+2": 6.72, "+1": 7.63, "0": 8.58, "-1": 9.47}, "formation_energy_with_fermi_level_in_mid_gap_eV": 8.28, "growth_for_these_energies": {"chemical_potentials_from_elements_at_0_K_eV": {"N": -1.01, "W": 0.0}, "in_equilibrium_with": ["elemental W", "solid YN from the Materials Project"]}, "capture_of_a_carrier": {"charge_before": 0, "captures": "electron", "zero_phonon_line_eV": 1.49, "relaxation_energy_eV": 0.86, "mean_phonon_energy_meV": 59, "huang_rhys_factor": null, "classical_barrier_to_nonradiative_capture_eV": 0.12, "emission_peak_if_radiative_eV": 0.63, "emission_width_at_300_K_eV": 0.59}}, "structure": {"cell": {"a": 5.714, "b": 3.633, "c": 7.924, "beta": 108.28}, "sites": [["Y", "2e", 0.2015, 0.25, 0.3998], ["W", "2e", 0.3847, 0.25, 0.8197], ["N", "2e", 0.0728, 0.25, 0.6539], ["N", "2e", 0.5612, 0.25, 0.6637], ["N", "2e", 0.6324, 0.25, 0.0904]], "relaxed_in": "r²SCAN", "starting_structure": "a calculated one from the Materials Project"}, "ground_state": {"method": "r²SCAN", "program": "our DFT code", "energy_above_hull_meV_per_atom": 36, "magnetic_order": "none"}, "notes_on_the_results": {"notes": ["Aligned by the mean electrostatic potential, HSE06's valence-band top lies 0.42 eV below r²SCAN's, and its conduction-band bottom 0.27 eV above r²SCAN's, whose gap is 1.70 eV with the supercell's settings. These values leave out spin–orbit coupling, which hardly changes the ground state's gap. Unless it is said below, a deep level stays put while those edges move, so its depth changes by that edge's shift.", "The level (+3/−1) takes more than one electron at once (negative U), and there the charge +2 lies 0.20 eV higher, +1 lies 0.12 eV higher and 0 lies 0.09 eV higher.", "At a charge of −1, it has 3 N at 1.32 to 1.41 Å, where W had 5 N at 1.82 to 2.17 Å (of which 2 N are now 2.89 to 3.26 Å away), and lies 0.9 Å off the site, and one Y atom has moved 0.8 Å towards the defect's site. At a charge of +3, it has 4 N at 1.34 to 2.04 Å, where W had 5 N at 1.82 to 2.17 Å (of which 1 N is now 2.58 Å away), and lies 0.8 Å off the site, and one N atom has moved 1.5 Å off its site, and two N have formed a bond of 1.19 Å.", "At a charge of +1 it or the atoms near it can rearrange, but the best such structure that was found misses being stable by 0.12 eV where it comes nearest: it has 3 N at 1.32 to 1.42 Å, where W had 5 N at 1.82 to 2.17 Å (of which 2 N are now 2.64 to 2.72 Å away), and lies 1.0 Å off the site, and two N have formed a bond of 1.41 Å.", "By these energies the crystal can't form from N₂ at 1000 K and 1 bar (−1.03 eV for N), so the growth that needs the least of that gas is taken, whether or not it is the best.", "At a charge of 0 the defect can capture an electron from the conduction-band bottom, which frees 1.49 eV. The atoms then move, by 9.9 amu^½ Å in mass-weighted distance, and give 0.86 eV to phonons, so the emission peaks at 0.63 eV. Of that relaxation, 0.18 eV is the correction for the cell's size, mostly for the ions' polarisation beyond it. The motion and its forces are only those within the cell. By the forces that set off that motion, the phonons' mean energy is 59 meV, and so the Huang–Rhys factor is 15. That makes the band 0.53 eV wide at half its height in the cold, and 0.59 eV at 300 K. The two states' parabolas cross 0.12 eV up, which is the classical barrier to capture without light. Any error in HSE06's gap passes into these energies. This capture is at the level (0/−1), 0.90 eV above the valence-band top and 1.49 eV below the conduction-band bottom. That isn't among the levels above, since the state at a charge of 0 misses being stable by 0.09 eV where it comes nearest. In that state, with one unpaired electron and 69% of the atoms' spin on two N, it has 3 N at 1.33 to 1.42 Å, where W had 5 N at 1.82 to 2.17 Å (of which 2 N are now 3.15 to 3.28 Å away), and lies 0.8 Å off the site. Stiff modes rule the phonons' mean energy, and far softer ones the atoms' motion, so that Huang–Rhys factor can't be trusted. In our tests in GaN, this method's emission peaks were 0.15 to 0.9 eV too low.", "A separate search, for the crystal's doping limits, found this defect lower, with a formation energy at the valence-band top of 13.79 eV at a charge of −3. So which charges are stable isn't settled, nor is any level or energy that this undercuts.", "These numbers aren't settled, and are only for information. The charges that came out stable are +3 and −1.", "The remaining notes are on the crystal's structure and ground state.", "The crystal lies 36 meV per atom above another structure of this formula, one from our own calculations in space group Pnma."], "on_the_method": {"known_error": "This sort of defect wasn't checked systematically, but donors' levels deeper than 0.1 eV were 0.4 eV from measured ones on average, and anion vacancies' 0.6 eV; formation energies were 0.5 eV off for Schottky and Frenkel pairs, nearly all in halides, and a like calculation of neutral oxygen vacancies was 0.8 eV off."}}, "run_times": {"this_property": ["Our DFT code, r²SCAN single point (10 atoms, 60 k-points): 7 s on 4 vCPUs (AMD EPYC).", "Our DFT code, HSE06 single point with band energies (10 atoms, 60 k-points, bands at 1 k-point): 62 s on 16 vCPUs (AMD EPYC).", "Our DFT code, r²SCAN single point with band energies (10 atoms, 120 k-points, bands at 4 k-points): 9 s on 4 vCPUs (AMD EPYC).", "Our DFT code, r²SCAN DFPT Γ-point phonons, permittivity and Born charges with their ground state (10 atoms, 96 k-points, further k-points of its own for the field's response): 36 s on 16 vCPUs (AMD EPYC).", "pydefect, finite-size charge corrections, 30 runs: 2 to 5 s each on 4 vCPUs, summing to 89 s.", "Its runs, timed or not, include those on the perfect crystal, and any on an element, but not those behind its hull of competing phases."]}}